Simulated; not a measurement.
{"material": "amorphous Ta₀.₈Hf₀.₂O₂.₄ on 4H-SiC", "family": "amorphous insulators on GaN and silicon carbide", "design": {"channel": "4H-SiC", "host": "Ta", "guest": "Hf", "share": 0.2, "nitrogen": 0}, "what": "one cell of amorphous Ta₀.₈Hf₀.₂O₂.₄", "formula": "Hf6Ta24O72", "method": "Quenched from the melt with the learned potential PET-MAD, which also gave the vibrations, and relaxed with its cell in r²SCAN (our DFT code). The gap with vibrations is from one snapshot, so its difference from the gap at rest is noisy. A gap is at Γ. It passes over one filled level for every 20 anions, and up to as many empty ones that are spread over fewer than ten atoms. The optical permittivity is from r²SCAN in VASP.", "check_against_measurements": {"summary": "Barriers for holes were compared with 18 photoemission values from three groups, mostly of simple oxides on GaN. A change of insulator within one group's values was 0.63 eV off, against 1.03 eV for predicting no change, but among the metal oxides alone it was hardly better than predicting no change. Barriers for electrons failed the same check (1.6 eV off, no better than no change), and oxynitrides, the interface's own dipole and the other properties are unchecked.", "properties": {"barrier for holes": {"bar": "missed, with an error in a change of 0.63 eV, where 0.5 was allowed and predicting no change gives 1.03", "least_change_taken_as_resolved": "0.65 eV"}}, "failed": {"barrier for electrons": "an error in a change of 1.63 eV, against a bar of 0.50 and 1.60 for predicting no change"}}, "known_limit": "Against 12 measured cases on GaN and SiC, ten of this method's conduction edges were within about 0.8 eV, as often high as low. MgO's was about 3 eV too low, and that of an oxide of Al and Ti 1.5 eV too high. So a change in the barrier for electrons between insulators was no better than predicting none.", "caveats": ["By our own rule, a cell is partly crystallised if its cations' strongest Bragg peak is over half a perfect crystal's. Glassy ones have 0.15 to 0.4 of it, and some lie between.", "The hybrid's gaps of these glasses can miss those of real films by about 2 eV either way. Silica's is 9.9 eV against a measured 8.9 (Afanas'ev and Stesmans, 2000), and MgO's barriers on GaN are 2.3 eV for holes and 0.1 for electrons, against a measured 1.2 and 2.8 (Supardan and colleagues, 2019)."], "quench_ps": 13.8, "partly_crystallised": false, "density_g_cm3": 7.332, "optical_permittivity_zz": 3.862, "gap_ev": {"r2scan": 4.076, "hse06": 5.152, "dielectric_dependent_pbe0": 6.003, "dielectric_dependent_pbe0_with_vibrations": 5.873}, "cations": {"Hf": {"anions_around": 6.667, "median_bond_angstrom": 2.093}, "Ta": {"anions_around": 5.583, "median_bond_angstrom": 1.949}}, "largest_force_left_ev_angstrom": 0.04, "structure_from_learned_potential": {"lattice_angstrom": [[11.43, 0.0, 0.0], [0.0, 11.43, 0.0], [0.0, 0.0, 11.43]], "sites_fractional": [["O", 0.7506, 0.1911, 0.845], ["Ta", 0.5849, 0.4705, 0.2206], ["Ta", 0.373, 0.9259, 0.3583], ["O", 0.5885, 0.3053, 0.165], ["Ta", 0.3794, 0.5629, 0.9948], ["O", 0.9112, 0.3568, 0.9847], ["O", 0.6536, 0.3995, 0.7185], ["Hf", 0.9916, 0.2741, 0.3872], ["O", 0.878, 0.5028, 0.7284], ["O", 0.3332, 0.1274, 0.564], ["Ta", 0.2157, 0.7318, 0.1712], ["O", 0.8917, 0.0314, 0.6209], ["O", 0.0811, 0.9191, 0.637], ["O", 0.7596, 0.4297, 0.1959], ["O", 0.6418, 0.0981, 0.2966], ["Ta", 0.1562, 0.7754, 0.5649], ["O", 0.4254, 0.4651, 0.2662], ["O", 0.0456, 0.0671, 0.0704], ["Ta", 0.6329, 0.0617, 0.9111], ["O", 0.038, 0.7279, 0.475], ["O", 0.4828, 0.971, 0.4754], ["Ta", 0.7777, 0.6565, 0.3952], ["O", 0.3862, 0.2699, 0.8108], ["O", 0.4321, 0.955, 0.698], ["O", 0.5153, 0.1474, 0.9805], ["O", 0.7292, 0.4709, 0.925], ["O", 0.185, 0.431, 0.7072], ["O", 0.305, 0.7835, 0.3171], ["O", 0.2871, 0.8812, 0.8855], ["O", 0.8333, 0.9818, 0.26], ["Ta", 0.1422, 0.2903, 0.7826], ["O", 0.3836, 0.3944, 0.043], ["Ta", 0.1857, 0.0921, 0.1835], ["O", 0.986, 0.2903, 0.7829], ["O", 0.8084, 0.2662, 0.6399], ["O", 0.8512, 0.7354, 0.2663], ["O", 0.0046, 0.3808, 0.2381], ["Ta", 0.181, 0.0601, 0.5818], ["O", 0.0377, 0.3991, 0.4873], ["Ta", 0.9042, 0.4379, 0.1223], ["O", 0.4047, 0.4872, 0.6493], ["O", 0.778, 0.9735, 0.7945], ["O", 0.6922, 0.834, 0.1419], ["O", 0.291, 0.0588, 0.3127], ["O", 0.6177, 0.3595, 0.374], ["Ta", 0.4877, 0.3769, 0.7333], ["Hf", 0.3526, 0.228, 0.9837], ["O", 0.6603, 0.0917, 0.5477], ["O", 0.9037, 0.5557, 0.3822], ["Ta", 0.8393, 0.7504, 0.1039], ["Ta", 0.4918, 0.0805, 0.6017], ["O", 0.2233, 0.6157, 0.5277], ["Ta", 0.2661, 0.5815, 0.6982], ["O", 0.6426, 0.5921, 0.3156], ["O", 0.9292, 0.8786, 0.0663], ["Ta", 0.2834, 0.4113, 0.2052], ["O", 0.1361, 0.7557, 0.028], ["O", 0.5541, 0.9187, 0.8947], ["Ta", 0.7587, 0.1121, 0.6786], ["O", 0.839, 0.2054, 0.1763], ["O", 0.0851, 0.1505, 0.4962], ["O", 0.1415, 0.7008, 0.7121], ["O", 0.5884, 0.0988, 0.7474], ["O", 0.7519, 0.0414, 0.0301], ["Ta", 0.6622, 0.9221, 0.2746], ["Ta", 0.885, 0.051, 0.1249], ["O", 0.7426, 0.7063, 0.9726], ["O", 0.2616, 0.076, 0.0232], ["Hf", 0.0795, 0.5528, 0.4104], ["O", 0.2697, 0.2455, 0.1664], ["Ta", 0.9254, 0.9115, 0.7383], ["Hf", 0.1427, 0.923, 0.9837], ["O", 0.5574, 0.5559, 0.0779], ["Hf", 0.8221, 0.3559, 0.8222], ["Ta", 0.7013, 0.244, 0.2701], ["Ta", 0.6329, 0.5986, 0.9167], ["O", 0.1123, 0.6492, 0.2636], ["O", 0.4942, 0.9215, 0.2477], ["O", 0.1885, 0.2915, 0.9348], ["O", 0.3628, 0.6955, 0.1], ["Ta", 0.4225, 0.8345, 0.8167], ["O", 0.9183, 0.5978, 0.0874], ["O", 0.6576, 0.6498, 0.7558], ["Ta", 0.7941, 0.6267, 0.6701], ["O", 0.6757, 0.8166, 0.3897], ["O", 0.3708, 0.7208, 0.7032], ["O", 0.4973, 0.4814, 0.8706], ["O", 0.8134, 0.7302, 0.5393], ["Hf", 0.69, 0.3548, 0.5374], ["O", 0.8152, 0.2726, 0.4072], ["O", 0.0216, 0.95, 0.8596], ["O", 0.5256, 0.2692, 0.5966], ["O", 0.1871, 0.9147, 0.1666], ["O", 0.2502, 0.9106, 0.504], ["O", 0.7269, 0.5285, 0.5353], ["O", 0.2324, 0.534, 0.1083], ["O", 0.4786, 0.6963, 0.9114], ["O", 0.2774, 0.5723, 0.8693], ["O", 0.2035, 0.4395, 0.3386], ["O", 0.1707, 0.1334, 0.7297], ["O", 0.0652, 0.1501, 0.2736], ["O", 0.8896, 0.7528, 0.7437]]}, "structure_after_r2scan": {"lattice_angstrom": [[11.41, -0.191, -0.131], [-0.191, 11.109, 0.093], [-0.131, 0.093, 11.737]], "sites_fractional": [["O", 0.7461, 0.2003, 0.8385], ["Ta", 0.5837, 0.4729, 0.2174], ["Ta", 0.3761, 0.9213, 0.3634], ["O", 0.5803, 0.3031, 0.1688], ["Ta", 0.3813, 0.5685, 0.9996], ["O", 0.9135, 0.3636, 0.9861], ["O", 0.6536, 0.4106, 0.7124], ["Hf", 0.9858, 0.2606, 0.3743], ["O", 0.8822, 0.5085, 0.7262], ["O", 0.3297, 0.1309, 0.5563], ["Ta", 0.213, 0.7253, 0.1689], ["O", 0.8829, 0.0299, 0.616], ["O", 0.0758, 0.9156, 0.6307], ["O", 0.7574, 0.4319, 0.1943], ["O", 0.6464, 0.0944, 0.2955], ["Ta", 0.1496, 0.7701, 0.5623], ["O", 0.4265, 0.4725, 0.2626], ["O", 0.0564, 0.0733, 0.0539], ["Ta", 0.6476, 0.0641, 0.9098], ["O", 0.034, 0.7229, 0.4671], ["O", 0.4831, 0.9712, 0.4875], ["Ta", 0.7843, 0.6536, 0.3976], ["O", 0.3927, 0.2637, 0.8117], ["O", 0.4134, 0.9699, 0.7071], ["O", 0.5289, 0.1495, 0.9706], ["O", 0.7272, 0.473, 0.9221], ["O", 0.1744, 0.4277, 0.713], ["O", 0.3042, 0.7789, 0.3144], ["O", 0.2887, 0.8825, 0.8955], ["O", 0.837, 0.9854, 0.2552], ["Ta", 0.1363, 0.281, 0.7858], ["O", 0.38, 0.3954, 0.0496], ["Ta", 0.1863, 0.0866, 0.1797], ["O", 0.9802, 0.2771, 0.7985], ["O", 0.8128, 0.2788, 0.6427], ["O", 0.856, 0.7367, 0.2694], ["O", 0.0172, 0.382, 0.237], ["Ta", 0.1783, 0.0578, 0.5708], ["O", 0.0413, 0.3825, 0.4751], ["Ta", 0.9044, 0.4315, 0.1264], ["O", 0.3963, 0.4924, 0.6589], ["O", 0.7902, 0.9829, 0.7997], ["O", 0.6913, 0.8275, 0.1435], ["O", 0.2923, 0.051, 0.3091], ["O", 0.6189, 0.3577, 0.3712], ["Ta", 0.4877, 0.3854, 0.738], ["Hf", 0.365, 0.2293, 0.9809], ["O", 0.6581, 0.1281, 0.546], ["O", 0.9021, 0.5454, 0.3827], ["Ta", 0.8419, 0.7527, 0.1106], ["Ta", 0.4876, 0.0877, 0.6038], ["O", 0.2191, 0.614, 0.5346], ["Ta", 0.2588, 0.5833, 0.7094], ["O", 0.6483, 0.5938, 0.3126], ["O", 0.935, 0.8861, 0.075], ["Ta", 0.2784, 0.4151, 0.2118], ["O", 0.1302, 0.7481, 0.0288], ["O", 0.5618, 0.9169, 0.8914], ["Ta", 0.7617, 0.1191, 0.6774], ["O", 0.8443, 0.2218, 0.1799], ["O", 0.0838, 0.1375, 0.4734], ["O", 0.1331, 0.6953, 0.7108], ["O", 0.5981, 0.0843, 0.739], ["O", 0.7664, 0.0564, 0.0306], ["Ta", 0.6686, 0.918, 0.2728], ["Ta", 0.9025, 0.0625, 0.1309], ["O", 0.7493, 0.7123, 0.9747], ["O", 0.2768, 0.0747, 0.0367], ["Hf", 0.0808, 0.5464, 0.4084], ["O", 0.2556, 0.2481, 0.1797], ["Ta", 0.9256, 0.9108, 0.7356], ["Hf", 0.1421, 0.9195, 0.9831], ["O", 0.5603, 0.5601, 0.0758], ["Hf", 0.8261, 0.3657, 0.8254], ["Ta", 0.7024, 0.2471, 0.2693], ["Ta", 0.635, 0.6062, 0.9155], ["O", 0.1079, 0.6447, 0.2626], ["O", 0.4978, 0.9171, 0.2602], ["O", 0.1985, 0.2752, 0.9301], ["O", 0.3637, 0.7025, 0.0985], ["Ta", 0.4193, 0.8438, 0.8208], ["O", 0.9164, 0.5969, 0.0953], ["O", 0.6525, 0.6566, 0.7581], ["Ta", 0.78, 0.618, 0.6665], ["O", 0.6857, 0.8184, 0.3927], ["O", 0.3666, 0.7266, 0.7113], ["O", 0.4981, 0.4783, 0.8753], ["O", 0.8172, 0.7249, 0.5423], ["Hf", 0.6794, 0.3414, 0.5361], ["O", 0.8138, 0.2674, 0.406], ["O", 0.0303, 0.94, 0.8536], ["O", 0.5131, 0.2752, 0.601], ["O", 0.1804, 0.9082, 0.1653], ["O", 0.2472, 0.9063, 0.5015], ["O", 0.7203, 0.5242, 0.5304], ["O", 0.2284, 0.537, 0.1111], ["O", 0.4785, 0.6971, 0.9131], ["O", 0.2768, 0.5699, 0.8749], ["O", 0.2157, 0.4459, 0.3466], ["O", 0.1613, 0.1334, 0.7128], ["O", 0.0421, 0.1245, 0.2521], ["O", 0.8775, 0.7524, 0.7424]]}, "run_times": ["r²SCAN and HSE06 on the channel's crystal in our DFT code (8 atoms): 8 s on 16 vCPUs (Intel Xeon).", "melt, quench and vibrations of the glass with PET-MAD, 6 runs (102 atoms): 1,448 to 2,273 s each on 4 vCPUs (AMD EPYC).", "r²SCAN relaxation of the glass in our DFT code, 6 runs (102 atoms): 154 to 651 s each on 16 vCPUs (AMD EPYC, Intel Xeon).", "levels of the glass in our DFT code, once with HSE06 and twice with dielectric-dependent PBE0, 6 runs (102 atoms): 283 to 591 s each on 16 vCPUs (AMD EPYC, Intel Xeon).", "melt and quench of the insulator on the channel with PET-MAD, 10 runs (265 atoms): 803 to 2,076 s each on 16 vCPUs (AMD EPYC, Intel Xeon).", "r²SCAN relaxation of the stack in our DFT code, 10 runs (361 atoms): 167 to 781 s each on 16 vCPUs (AMD EPYC, Intel Xeon)."]}